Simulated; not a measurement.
{"formula": "Sc3In3ZrSe8", "space_group": "R-3m", "property": "band gap", "method": {"name": "HSE06, without phonons or spin–orbit coupling, but for the values that name the coupling", "program": "dft"}, "notes": ["HSE06's band edges were sought on its k-mesh, at points where the ground state's bands lie at or near their edges, and where its own levels pointed to a narrower gap. So a place that symmetry doesn't fix is usually taken from those bands, and is only rough.", "The change that spin–orbit coupling makes to the gap is from HSE06 made self-consistent with it.", "Coordinates of k are in the reciprocal axes of the conventional cell."], "caution": "The crystal's structure or ground state is in some doubt; see the notes after the results.", "values": {"band_gap_eV": 0.29, "gap_type": "indirect, but nearly direct", "valence_top_at": "zone-boundary point k = (0, 0, 1.5)", "conduction_bottom_at": "near k = (0, 0, 0.62)", "least_direct_gap_eV": 0.32, "least_direct_gap_at": "zone-boundary point k = (0, 0, 1.5)", "band_gap_with_spin_orbit_eV": 0.27, "gap_type_with_spin_orbit": "indirect", "least_direct_gap_with_spin_orbit_eV": 0.3}, "structure": {"cell": {"a": 7.719, "c": 22.773}, "sites": [["Sc", "9d", 0.5, 0, 0.5], ["In", "9e", 0.5, 0, 0], ["Zr", "3b", 0, 0, 0.5], ["Se", "6c", 0, 0, 0.2335], ["Se", "18h", 0.1662, 0.8338, 0.568]], "relaxed_in": "r²SCAN+rVV10", "starting_structure": "a calculated one from the Alexandria database"}, "ground_state": {"method": "r²SCAN+rVV10", "program": "dft", "energy_above_hull_meV_per_atom": 26, "band_gap_eV": 0.0, "magnetic_order": "none"}, "notes_on_the_results": {"notes": ["At their nearest, the two edges' k-points lie 0.24 Å⁻¹ apart.", "The remaining notes are on the crystal's structure and ground state.", "The ground state's bands, in r²SCAN+rVV10, touch or overlap only slightly, and that functional can close a real gap."], "on_the_method": {"known_error": "In our tests on 27 semiconductors to which it gave under 1 eV, HSE06 missed the measured gap by 0.2 eV on average."}}, "run_times": {"this_property": ["HSE06 single point with band energies, 8 runs (15 atoms): from 19 s (16 k-points, bands at 3 k-points) to 71 s (50 k-points, bands at 4 k-points) on 16 vCPUs (AMD EPYC), summing to 5.0 min.", "r²SCAN+SOC single point with band energies (15 atoms, 50 k-points, with a search for the band edges over many further k-points): 25 s on 16 vCPUs (AMD EPYC).", "HSE06+SOC single point with band energies, 3 runs (15 atoms, 25 k-points): from 6.1 min (bands at 3 k-points) to 6.5 min (bands at 4 k-points) on 16 vCPUs (AMD EPYC), summing to 19 min.", "r²SCAN single point, 2 runs (15 atoms): 10 s (25 k-points) and 17 s (100 k-points) on 4 vCPUs (AMD EPYC).", "r²SCAN single point (15 atoms, 245 k-points): 9 s on 16 vCPUs (AMD EPYC).", "r²SCAN single point with band energies, 2 runs (15 atoms, 4×4×4 k-mesh): 11 s (bands at 51 k-points) and 30 s (bands at 249 k-points) on 16 vCPUs (AMD EPYC).", "r²SCAN single point with band energies, 2 runs (15 atoms, 4×4×4 k-mesh): 16 s (bands at 7 k-points) and 23 s (bands at 17 k-points) on 4 vCPUs (AMD EPYC).", "Together these used 6.8 vCPU-hours."]}}